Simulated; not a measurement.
{"formula": "RhIr2Pt", "space_group": "R3m", "property": "orbital make-up of the electronic states", "method": {"name": "r²SCAN, with Löwdin's projections of the states", "program": "our DFT code", "known_error": "In our tests on 61 crystals, our DFT code and VASP agreed within 0.05 eV on a centre and 1 point on a share nine times in ten, but another choice of orbitals often changes a share by 10 to 60% of itself, and typically moves a centre by 0.1 eV, or by 0.3 for an early metal's d and 0.7 for a metal's p."}, "notes": ["Our DFT code projects the states on free atoms' orbitals, made orthogonal by Löwdin's method, and our own script averages over energy, so counts and shares are approximate.", "A shell's centre is the mean energy of the middle 80% of its filled states, over all its element's atoms, and its marks are the means around their 10% and 90% points. Its count includes its share of the bonds, so a formally empty shell has one too.", "Energies are from the Fermi level, and states are counted down to −12 eV. A shell may have gaps between its marks, so its centre is a mean and needn't be a level. Weight in a distant band can pull a mark far out, and the centre too.", "Densities of states are of both spins, and are converged to about 5%, except beside narrow peaks and in dips. Those at the Fermi level are averaged over about 0.1 eV, so beside a steep edge they take in its tail.", "The rest of the states lies in shells that aren't named, such as most elements' outer s, or in no orbital, as between the atoms. Most metals' empty p shells aren't projected on, so their neighbours' counts and shares take in part of that weight.", "These states are calculated without spin–orbit coupling, which would split Ir 5d and Pt 5d."], "structure": {"cell": {"a": 2.727, "c": 26.754}, "sites": [["Rh", "3a", 0, 0, 0], ["Ir", "3a", 0, 0, 0.2522], ["Ir", "3a", 0, 0, 0.5044], ["Pt", "3a", 0, 0, 0.7519]], "relaxed_in": "r²SCAN", "starting_structure": "a calculated one from the Alexandria database"}, "values": {"filled_shells": {"Rh 4d": {"electrons_per_atom": 8.2, "centre_eV": -3.04, "lower_mark_eV": -5.8, "upper_mark_eV": -0.7}, "Ir 5d": {"electrons_per_atom": 7.8, "centre_eV": -3.97, "lower_mark_eV": -6.9, "upper_mark_eV": -0.9}, "Pt 5d": {"electrons_per_atom": 8.9, "centre_eV": -3.9, "lower_mark_eV": -6.6, "upper_mark_eV": -1.0}}, "states_at_the_fermi_level_per_eV_per_atom": 1.15, "mean_states_per_eV_per_atom_in_ranges_from_the_fermi_level": {"−1.5 to 0 eV": 1.01, "−0.3 to 0 eV": 0.95, "0 to 0.3 eV": 1.3, "0 to 1.5 eV": 0.96}, "shares_at_the_fermi_level_percent": {"Ir 5d": 43, "Rh 4d": 29, "Pt 5d": 23, "the rest": 5}, "states_at_the_fermi_level_per_eV_per_atom_of_its_element": {"Rh 4d": 1.34, "Ir 5d": 0.99, "Pt 5d": 1.05}}, "ground_state": {"method": "r²SCAN", "program": "our DFT code", "energy_above_hull_meV_per_atom": 29, "magnetic_order": "none"}, "notes_on_the_results": {"notes": ["Within 1.5 eV of the Fermi level the density of states, per eV and atom and averaged over about 0.1 eV, is highest (1.41) at +0.35 eV. Within 1.5 eV of the Fermi level it is lowest (0.26) at the upper end of that range."]}, "run_times": {"this_property": ["Our DFT code, r²SCAN single point with density of states (4 atoms, 15×15×15 k-mesh, 28×28×28 k-mesh for the density of states): 25 s on 16 vCPUs (AMD EPYC)."]}}